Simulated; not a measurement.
{"formula": "VZn2Al8", "space_group": "C2/m", "property": "electric field gradients and quadrupole couplings", "method": {"name": "r²SCAN", "program": "dft", "known_error": "In our tests on 74 crystals, none a known magnet or with a U, 83 quadrupole couplings lay typically 10% from the measured ones, but small ones can be far off, and in four salts with nearly degenerate d orbitals Fe's Mössbauer splittings were mostly 1.6 to 3 times too large."}, "notes": ["The gradients are for atoms at rest. Vzz is the tensor's principal value of largest size. A coupling is the size of eQVzz/h, for the isotope's tabulated quadrupole moment Q (Stone, IAEA, INDC(NDS)-0833, 2021). A site's number counts its element's sites in the structure's order.", "The gradients are those of the magnetic state, whose order, uneven filling of the orbitals or slight distortion can give a site a gradient or an asymmetry that the structure's symmetry forbids. Where it makes a site's atoms differ, the largest is given. An NQR line leaves out the hyperfine field of that order, which would split it.", "The remaining notes are on the crystal's structure and ground state.", "r²SCAN can give a metal moments that are too large, or that the real one lacks, and can choose the wrong order."], "caution": "Some of these results are doubtful; see the notes after them.", "values": {"sites": {"V": {"Vzz_1e21_V_per_m2": 2.27, "asymmetry": 0.26, "isotope": "51V", "quadrupole_coupling_size_MHz": 2.86, "highest_NQR_line_MHz": 0.608}, "Zn": {"Vzz_1e21_V_per_m2": -0.9, "asymmetry": 0.58, "isotope": "67Zn", "quadrupole_coupling_size_MHz": 2.66, "highest_NQR_line_MHz": 0.753}, "Al1": {"Vzz_1e21_V_per_m2": -1.31, "asymmetry": 0.73, "Vzz_axis": "towards a neighbouring V", "isotope": "27Al", "quadrupole_coupling_size_MHz": 4.65, "highest_NQR_line_MHz": 1.29}, "Al2": {"Vzz_1e21_V_per_m2": -2.22, "asymmetry": 0.77, "Vzz_axis": "along its bonds to Al and V", "isotope": "27Al", "quadrupole_coupling_size_MHz": 7.87, "highest_NQR_line_MHz": 2.16}, "Al3": {"Vzz_1e21_V_per_m2": 0.83, "asymmetry": 0.61, "Vzz_axis": "towards a neighbouring Zn", "isotope": "27Al", "quadrupole_coupling_size_MHz": 2.93, "highest_NQR_line_MHz": 0.826}, "Al4": {"Vzz_1e21_V_per_m2": 1.22, "asymmetry": 0.13, "Vzz_axis": "at 34° to its shortest bond (to Zn)", "isotope": "27Al", "quadrupole_coupling_size_MHz": 4.33, "highest_NQR_line_MHz": 1.29}}}, "structure": {"cell": {"a": 14.197, "b": 3.84, "c": 6.393, "beta": 103.45}, "sites": [["V", "2a", 0, 0, 0], ["Zn", "4i", 0.28, 0, 0.3839], ["Al", "4i", 0.0918, 0, 0.4337], ["Al", "4i", 0.1804, 0, 0.9001], ["Al", "4i", 0.3637, 0, 0.8318], ["Al", "4i", 0.4559, 0, 0.2748]], "relaxed_in": "r²SCAN", "starting_structure": "a calculated one from the Alexandria database"}, "ground_state": {"method": "r²SCAN", "program": "dft", "energy_above_hull_meV_per_atom": 62, "magnetic_order": "antiferromagnetic"}, "notes_on_the_results": {"notes": ["By Löwdin's projections, Al1's p orbital along the axis of Vzz holds 0.86 electrons, and the two across it 0.77 each on average; Al2's p orbital along the axis of Vzz holds 0.83 electrons, and the two across it 0.74 each on average; Al4's p orbital along the axis of Vzz holds 0.71 electrons, and the two across it 0.76 each on average. These counts move charge from anions to cations, so they compare only between sites with like neighbours, and to about 0.03 electron. In our tests an imbalance of under 0.2 electron followed the gradient poorly.", "At V and Zn, a coarser mesh of k-points may change the gradient by up to a quarter, or by 0.04 × 10²¹ V/m² where it is small."]}, "run_times": {"this_property": ["r²SCAN single point with electric field gradients, 2 runs (22 atoms, spin-polarised): 77 s (280 k-points) and 2.7 min (560 k-points) on 16 vCPUs (Intel Xeon).", "r²SCAN single point (22 atoms, 280 k-points, spin-polarised): 1.8 min on 16 vCPUs (Intel Xeon).", "Together these used 92 vCPU-minutes."]}}